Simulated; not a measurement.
{"formula": "V0.5Ge0.5O2", "space_group": "P4_2/mnm", "property": "random alloy", "of": {"alloy": "V1-xGexO2", "x": 0.5}, "method": {"name": "r²SCAN+U (U = 1 eV on V) on a special quasirandom cell of 48 atoms, at 0 K and without the entropy of mixing; the gap is HSE06's without spin–orbit coupling, from that cell's highest filled level to its lowest empty one", "program": "The DFT code, and icet 4.0 for the arrangement", "known_error": "In our tests on seven magnetic oxides of Ti or V, HSE06's gap was 0.9 to 2.2 eV wider than the measured one."}, "notes": ["The gap is that of one small arrangement, whose outermost levels may lie on a few atoms, so it can differ in a larger cell.", "HSE06 can hold up the moments of an open d shell, and open a false gap in a compound that is really a metal, or make a real gap far too wide.", "r²SCAN+U can choose the wrong magnetic order for an end member, or give one to a crystal that really has none.", "The distances are means over each shared site's 6 nearest atoms.", "The formation energy is relative to diamond Ge, V's fitted energy and O₂'s fitted energy."], "caution": "Some of these results are doubtful; see the notes after them.", "structure": {"cell": {"a": 4.417, "c": 2.94}, "sites": [[{"V": 0.5, "Ge": 0.5}, "2a", 0, 0, 0], ["O", "4f", 0.3032, 0.3032, 0]], "relaxed_in": "r²SCAN+U", "starting_structure": "one between the relaxed VO2 and GeO2, both begun in the structure of VO2, which is a calculated one from the Materials Project"}, "values": {"band_gap_eV": 2.09, "mixing_energy_meV_per_atom": -3.7, "interaction_parameter_eV_per_shared_site": -0.044, "formation_energy_eV_per_atom": -2.19, "net_spin_moment_μB_per_atom": 0.17, "mean_sizes_of_spin_moments_in_atomic_spheres_μB": {"V": 0.83}, "density_g_per_cm3": 5.43, "volume_Å3_per_atom": 9.56, "volume_above_vegards_law_percent": -0.2, "mean_nearest_neighbour_distances_Å": {"V–O": 1.92, "Ge–O": 1.89}}, "ground_state": {"method": "r²SCAN+U", "program": "dft", "energy_above_hull_meV_per_atom": 2}, "notes_on_the_results": {"notes": ["Among measured and predicted phases the hull is of Ge2VO6 (P4_2/mnm) and VO2 (Pbca), and lies 6 meV per atom below the end members in this structure, from which the mixing energy is taken.", "The cell's spins were started in the ferromagnetic order that was found for VO2, with its ions' orbitals filled as in the end members. No other start was tried, so a lower state may exist, and a real alloy's spins may be disordered. The mixing energy is taken from each end member's own lowest state, which for GeO2 has no moments.", "A U can give moments to a compound with one d electron that really has none, as it does the metal SrVO₃, and VO₂, whose ions really pair. An end member here has similarly small moments, so the alloy's values may share that doubt.", "The structure is the supercell's average, in VO2's symmetry, and the atoms lie up to 0.05 Å from its sites. A learned potential took the relaxation's first steps, and DFT finished it.", "Another structure of this formula, one built by analogy in space group Cmmm, lies 2 meV per atom above the crystal, which counts as a tie, and has nearly the same volume."]}, "run_times": {"this_property": ["r²SCAN+U single point, 25 runs: from 2 s (6 atoms, 300 k-points, light settings) to 67 s (24 atoms, 100 k-points, spin-polarised, light settings) on 4 vCPUs, summing to 8.5 min.", "r²SCAN+U single point, 8 runs (spin-polarised): from 7 s (24 atoms, 80 k-points, light settings) to 4.3 min (48 atoms, 108 k-points) on 16 vCPUs (AMD EPYC), summing to 6.2 min.", "r²SCAN+U search for the lowest filling of the orbitals, 2 runs (spin-polarised, light settings): 24 s (24 atoms, 18 k-points) and 33 s (6 atoms, 54 k-points) on 4 vCPUs (AMD EPYC).", "r²SCAN+U relaxation, 3 runs (6 atoms): from 16 s (648 k-points, 6 steps) to 26 s (300 k-points, spin-polarised, 7 steps) on 4 vCPUs (AMD EPYC), summing to 60 s.", "r²SCAN+U relaxation, 4 runs (spin-polarised): from 27 s (12 atoms, 160 k-points, 6 steps) to 8.8 min (48 atoms, 50 k-points, 7 steps) on 16 vCPUs (AMD EPYC), summing to 14 min.", "r²SCAN+U single point with band energies, 4 runs (spin-polarised): from 15 s (12 atoms, 330 k-points, bands at 197 k-points) to 11 min (48 atoms, 108 k-points, bands at 176 k-points) on 16 vCPUs (AMD EPYC), summing to 21 min.", "r²SCAN+U single point with band energies (12 atoms, 330 k-points, bands at 7 k-points, spin-polarised): 56 s on 4 vCPUs (AMD EPYC).", "The learned potential PET-MAD, first guess at the structure, which DFT may not use (24 atoms): 11 s on 4 vCPUs (Intel Xeon).", "r²SCAN single point, 4 runs: from 5 s (6 atoms, 648 k-points) to 26 s (24 atoms, 168 k-points) on 4 vCPUs (AMD EPYC), summing to 79 s.", "r²SCAN relaxation, 2 runs (24 atoms, 42 k-points): 9 s (4 steps) and 16 s (7 steps) on 16 vCPUs (AMD EPYC).", "r²SCAN relaxation, 2 runs (24 atoms): 20 s (30 k-points, 2 steps) and 80 s (36 k-points, 9 steps) on 4 vCPUs (AMD EPYC).", "r²SCAN single point with band energies, 2 runs (6 atoms, 648 k-points): 5 s (bands at 3 k-points) and 6 s (bands at 118 k-points) on 4 vCPUs (AMD EPYC).", "The learned potential PET-OMat, relaxations of the shaken end members, with the choice of their supercell (48 atoms): 20 s on 4 vCPUs (Intel Xeon).", "icet and the learned potential PET-OMat, search for a special quasirandom structure, and its relaxation to start DFT from (48 atoms): 18 s on 4 vCPUs (Intel Xeon).", "HSE06 single point with band energies (48 atoms, 24 k-points, bands at 1 k-point, spin-polarised): 17 min on 32 vCPUs (Intel Xeon).", "Together these used 21 vCPU-hours.", "Its runs, timed or not, include those on its pure end members."]}}